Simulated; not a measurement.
{"formula": "FeCr2Ti3(PO4)6", "space_group": "P1", "property": "band gap and magnetic moments under pressure", "method": {"name": "r²SCAN+U (U = 2.5 eV on Fe, 1 eV on Cr and 1.4 eV on Ti), from cells of slightly less and more volume with the shape and atoms relaxed, at 0 K", "program": "dft", "known_error": "In our tests of r²SCAN on nine mostly stiff crystals without moments, the gap's dE/d ln V was on average 1.0 eV from the measured one and its dE/dP 7 meV per GPa, though a soft crystal's error per GPa can be many times that, and those tests say nothing of a magnet's slopes."}, "notes": ["The remaining notes are on the crystal's structure and ground state.", "In our tests on oxides, the gap in r²SCAN with a U missed measured ones by 0.5 eV on average, and was about as often too wide as too narrow.", "r²SCAN+U can choose the wrong magnetic order, or give one to a crystal that really has none.", "With a U, an order of the d orbitals can distort a crystal far more than it really does."], "caution": "Some of these results are doubtful; see the notes after them.", "structure": {"cell": {"a": 8.433, "b": 8.438, "c": 8.612, "alpha": 118.36, "beta": 91.71, "gamma": 118.9}, "sites": [["Fe", "1a", 0, 0, 0], ["Cr", "1a", 0.14, 0.718, 0.8621], ["Cr", "1a", 0.6413, 0.7139, 0.3563], ["Ti", "1a", 0.2817, 0.4208, 0.7116], ["Ti", "1a", 0.4956, 0.0029, 0.5039], ["Ti", "1a", 0.7858, 0.4135, 0.2072], ["P", "1a", 0.0945, 0.9141, 0.5989], ["P", "1a", 0.191, 0.5028, 0.1052], ["P", "1a", 0.3985, 0.229, 0.3241], ["P", "1a", 0.5875, 0.9129, 0.8181], ["P", "1a", 0.6886, 0.4959, 0.8935], ["P", "1a", 0.8899, 0.1927, 0.3947], ["O", "1a", 0.0238, 0.5105, 0.1699], ["O", "1a", 0.0543, 0.3761, 0.5853], ["O", "1a", 0.1003, 0.8795, 0.7557], ["O", "1a", 0.1363, 0.1398, 0.6671], ["O", "1a", 0.1729, 0.2969, 0.0481], ["O", "1a", 0.1899, 0.5355, 0.9419], ["O", "1a", 0.2383, 0.0428, 0.1403], ["O", "1a", 0.2475, 0.8986, 0.5137], ["O", "1a", 0.341, 0.3487, 0.4867], ["O", "1a", 0.3867, 0.6961, 0.2685], ["O", "1a", 0.3903, 0.7401, 0.8094], ["O", "1a", 0.4844, 0.1345, 0.3844], ["O", "1a", 0.5225, 0.5165, 0.8541], ["O", "1a", 0.5491, 0.884, 0.6275], ["O", "1a", 0.5577, 0.4066, 0.3017], ["O", "1a", 0.6298, 0.2662, 0.7404], ["O", "1a", 0.6365, 0.1362, 0.9824], ["O", "1a", 0.709, 0.5252, 0.0849], ["O", "1a", 0.7299, 0.0305, 0.4323], ["O", "1a", 0.742, 0.8794, 0.8408], ["O", "1a", 0.8254, 0.3139, 0.3491], ["O", "1a", 0.8788, 0.6591, 0.8959], ["O", "1a", 0.8968, 0.7403, 0.4392], ["O", "1a", 0.9402, 0.0644, 0.2426]], "relaxed_in": "r²SCAN+U (U = 2.5 eV on Fe, 1 eV on Cr and 1.4 eV on Ti)", "starting_structure": "a calculated one from the Materials Project"}, "values": {"gap_slope_with_pressure_meV_per_GPa": null, "gap_slope_with_log_volume_eV": null, "least_direct_gap_slope_with_log_volume_eV": null, "log_moment_slope_with_log_volume": 0.07, "hydrostatic_bulk_modulus_GPa": 120}, "ground_state": {"method": "r²SCAN+U", "program": "dft", "energy_above_hull_meV_per_atom": 48, "band_gap_eV": 0.59, "magnetic_order": "ferromagnetic", "kind_of_order_is_decided_in_this_method": false}, "notes_on_the_results": {"notes": ["With 2% less and more volume (steps of 0.02 in ln V), and the shape and atoms relaxed, in the same magnetic order, the pressure changes by +2.45 and −2.36 GPa, which is a bulk modulus of 120 GPa. Each 1% of volume changes a by 0.32%, b by 0.33% and c by 0.31%, and the angles too.", "The r²SCAN+U gap changes by −38 meV when squeezed and by −5 meV when stretched. Those make no single slope. The squeezed side alone gives a dE/d ln V of 1.92 eV and the stretched side −0.25, and neither counts as a result.", "The least direct gap changes by −55 meV when squeezed and by −10 meV when stretched. Those make no single slope. The squeezed side alone gives a dE/d ln V of 2.77 eV and the stretched side −0.49, and neither counts as a result.", "The integral of the spin density's size, which is 0.34 μB per atom, changes by −0.14% when squeezed and by +0.12% when stretched, so d ln m/d ln V is 0.07. The net moment doesn't change.", "The remaining notes are on the crystal's structure and ground state.", "The crystal's relaxation began in space group R3 with 36 atoms in the primitive cell, and didn't keep that symmetry.", "The magnetic order is undecided, since the lowest states are too close to rank with confidence."]}, "run_times": {"this_property": ["r²SCAN+U relaxation in a fixed cell, 11 runs (36 atoms, 5×5×5 k-mesh, spin-polarised): from 6.6 min (4 steps) to 11 min (7 steps) on 16 vCPUs (AMD EPYC), summing to 99 min.", "r²SCAN+U single point with band energies, 3 runs (36 atoms, 5×5×5 k-mesh, bands at 50 k-points, spin-polarised): 2.2 to 3.3 min each on 16 vCPUs (AMD EPYC), summing to 8.4 min.", "Together these used 29 vCPU-hours."]}}